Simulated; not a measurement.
{"formula": "CaLaRu2Si4", "space_group": "Pm", "property": "relaxed structure and formation energy", "method": {"name": "r²SCAN", "program": "dft", "known_error": "On alloys and other crystals with few anions or none in our tests, it missed measured formation enthalpies by 0.05 eV per atom and volumes by 1.5% on average. Its competing phases and elements may have used one too. Put on one zero, their energies agreed within 0.13 meV per atom in nine of ten, but about one magnetic run in fifty ended in another state."}, "notes": ["A learned potential took the relaxation's first steps, and DFT finished it. No distortion of lower symmetry was looked for, except any that an order of spins or orbitals brings, so the crystal may be unstable against one.", "The hull is built from a list of measured and predicted phases of these elements, in the same method. Most of those were relaxed by a learned potential and then loosely by DFT, which in a few left the potential's cell as it was.", "In our tests the cohesive energies of 22 transition metals missed by 0.4 eV per atom on average, and a compound carries its elements' errors in proportion.", "The states at the Fermi level are averaged over about 0.1 eV.", "A label such as Ru1 counts that element's sites, in the structure's order.", "Our list of phases has no other structure of this formula, so none was compared."], "values": {"formation_energy_eV_per_atom": -0.784, "energy_above_hull_meV_per_atom": 4, "cohesive_energy_eV_per_atom": 5.44, "band_gap_eV": 0.0, "states_at_fermi_level_per_eV_per_atom": 0.33, "unenhanced_sommerfeld_coefficient_mJ_per_K2_per_mol_of_atoms": 0.79, "density_g_per_cm3": 5.51, "volume_Å3_per_atom": 18.59, "magnetic_order": "none", "dimensions_of_bonding": 3, "is_polar": true, "nearest_neighbours_Å": {"Ru–Si": 2.36, "Ca–Si": 2.98, "La–Si": 3.07}, "neighbours": {"Ca": "9 Si at 2.98 to 3.29 Å, 5 Ru (2 at 3.27, 1 at 3.38 and 2 at 3.51 Å) and 2 La at 3.81 Å [1 more Si at 3.75 Å]", "La": "9 Si at 3.07 to 3.28 Å, 5 Ru (2 at 3.29, 1 at 3.44 and 2 at 3.54 Å) and 2 Ca at 3.81 Å [1 more Si at 3.80 Å]", "Ru1": "5 Si at 2.37 to 2.45 Å, 2 Ru at 3.10 Å, 4 La (2 at 3.29 and 2 at 3.54 Å) and 1 Ca at 3.38 Å", "Ru2": "5 Si at 2.36 to 2.45 Å, 2 Ru at 3.10 Å, 2 Ca at 3.27 Å and 1 La at 3.44 Å", "Si1": "4 Ru (2 at 2.36, 1 at 2.40 and 1 at 2.45 Å), 2 Si at 2.55 Å, 1 Ca at 2.98 Å and 2 La at 3.17 Å", "Si2": "1 Ru at 2.44 Å, 2 Si at 2.51 Å, 4 La (2 at 3.14 and 2 at 3.18 Å) and 2 Ca at 3.26 and 3.29 Å", "Si3": "1 Ru at 2.39 Å, 2 Si at 2.51 Å, 4 Ca (2 at 3.14 and 2 at 3.19 Å) and 2 La at 3.26 and 3.28 Å", "Si4": "4 Ru (2 at 2.37, 1 at 2.38 and 1 at 2.45 Å), 2 Si at 2.55 Å, 1 La at 3.07 Å and 2 Ca at 3.10 Å"}, "lowest_mixture_of_other_formulas": [{"formula": "CaRuSi2", "space_group": "P2_1/m", "share_of_atoms": 0.5, "formation_energy_eV_per_atom": -0.693, "structure_is_from": "OQMD"}, {"formula": "LaRuSi2", "space_group": "P2_1/m", "share_of_atoms": 0.5, "formation_energy_eV_per_atom": -0.882, "structure_is_from": "the Materials Project"}], "energy_above_that_mixture_meV_per_atom": 4}, "structure": {"cell": {"a": 4.532, "b": 4.041, "c": 8.321, "beta": 102.53}, "sites": [["Ca", "1a", 0, 0, 0], ["La", "1b", 0.1692, 0.5, 0.3981], ["Ru", "1a", 0.7042, 0, 0.5903], ["Ru", "1b", 0.4647, 0.5, 0.8148], ["Si", "1a", 0.253, 0, 0.6974], ["Si", "1a", 0.6202, 0, 0.2908], ["Si", "1b", 0.5507, 0.5, 0.1084], ["Si", "1b", 0.9153, 0.5, 0.7118]], "relaxed_in": "r²SCAN", "before_relaxation": {"source": "a calculated one from the Open Quantum Materials Database", "space_group": "Pm", "cell": {"a": 4.546, "b": 4.051, "c": 8.347, "beta": 102.41}, "sites": [["Ca", "1a", 0, 0, 0], ["La", "1b", 0.1695, 0.5, 0.3977], ["Ru", "1a", 0.7047, 0, 0.589], ["Ru", "1b", 0.4659, 0.5, 0.8155], ["Si", "1a", 0.2526, 0, 0.6949], ["Si", "1a", 0.6213, 0, 0.2904], ["Si", "1b", 0.5506, 0.5, 0.1097], ["Si", "1b", 0.9173, 0.5, 0.7127]]}}, "notes_on_the_results": {"notes": ["The formation energy is relative to fcc Ca, double hcp La, hcp Ru and diamond Si.", "The relaxed crystal is itself among the listed phases, one from OQMD.", "No lower state came from starting with parallel or opposed spins."]}, "run_times": {"relaxation_and_ground_state": ["The learned potential PET-MAD, first guess at the structure, which DFT may not use (8 atoms): 10 s on 4 vCPUs (AMD EPYC).", "r²SCAN single point, 7 runs (8 atoms): from 14 s (224 k-points, light settings) to 29 s (224 k-points, spin-polarised, light settings) on 4 vCPUs (AMD EPYC), summing to 2.6 min.", "r²SCAN single point, 5 runs: from 12 s to 20 s (both of those: 16 atoms, 112 k-points, spin-polarised, light settings) on 16 vCPUs (AMD EPYC), summing to 85 s.", "r²SCAN relaxation (8 atoms, 240 k-points, 7 steps): 18 s on 16 vCPUs (AMD EPYC).", "r²SCAN single point with band energies (8 atoms, 320 k-points, bands at 422 k-points): 23 s on 16 vCPUs (AMD EPYC).", "Together these used 45 vCPU-minutes."]}}